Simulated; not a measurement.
{"formula": "Cu2CoSnS4", "space_group": "I-42m", "property": "the gap and the moments in a hybrid functional", "method": {"name": "a hybrid functional, starting from the crystal as relaxed in r²SCAN", "program": "dft", "settings": {"hybrid": "r2SCANh"}, "run_in": "r²SCANh", "as_run": ["The DFT code calculated the crystal as relaxed in r²SCAN, with no atom moved and in its magnetic order, in r²SCANh, which has 10% exact exchange at every range, with the rest of exchange and correlation from r²SCAN."], "in_general": "Bands and any moments are made self-consistent in the hybrid from the ground state's magnetic order, with atoms held and without spin–orbit coupling. The less a crystal screens, the more exact exchange it needs. In our tests against 125 nonmagnetic solids' measured gaps, HSE06 was mostly nearer where PBE0 gave under 5 eV, which averaged 0.5 too wide. PBE0 was nearer above. Beyond 6.5 eV both fell short. The DFT code gives the levels and the moments, and our own scripts find the band edges among them."}, "notes": ["The DFT code calculated the crystal as relaxed in r²SCAN, with no atom moved and in its magnetic order, in r²SCANh, which has 10% exact exchange at every range, with the rest of exchange and correlation from r²SCAN."], "values": {"band_gap_by_r²SCANh_in_eV": 1.39}, "structure": {"cell": {"a": 5.382, "c": 10.712}, "sites": [["Cu", "4d", 0, 0.5, 0.25], ["Co", "2a", 0, 0, 0], ["Sn", "2b", 0, 0, 0.5], ["S", "8i", 0.2369, 0.2369, 0.1315]], "relaxed_in": "r²SCAN", "starting_structure": "a measured one from the Crystallography Open Database"}, "notes_on_the_results": {"notes": ["Band gap (r²SCANh): 1.39 eV, indirect. The least direct gap is 1.46 eV. That is in the zone of the magnetic cell, which is twice as large as the crystal's primitive cell and folds its bands. r²SCAN's own gap is 0.69 eV, and its least direct gap is 0.78 eV.", "Moments in r²SCANh: Co 2.39 (2.25 before) μB, with a net moment of 0.00 μB per formula unit."]}, "run_times": {"this_calculation": ["r²SCANh single point (16 atoms, 24 k-points, spin-polarised): 40 s on 16 vCPUs (Intel Xeon).", "r²SCANh single point with band energies (16 atoms, 24 k-points, bands at 8 k-points, spin-polarised): 81 s on 16 vCPUs (AMD EPYC).", "Together these used 32 vCPU-minutes."]}}